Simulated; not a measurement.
{"formula": "Na2In2SiS6", "space_group": "Cc", "property": "relaxed structure and ground state", "method": {"name": "r²SCAN+rVV10", "program": "dft", "in_general": "The crystal is relaxed with density functional theory in a plane-wave PAW code, using r²SCAN+rVV10, with spin. That is r²SCAN, a meta-GGA functional, with the nonlocal rVV10 term for dispersion forces. DFT starts from a learned potential's guess (PET-MAD or PET-OMat) where that lies near the starting structure, and from the starting structure too where the guess goes far. A few collinear magnetic orders are tried wherever a moment survives, and the relaxation keeps the starting symmetry unless such an order lowers it. All this is at 0 K, for perfectly ordered crystals, without zero-point energy, spin–orbit coupling or a Hubbard U."}, "structure": {"cell": {"a": 12.02, "b": 7.758, "c": 12.213, "beta": 108.63}, "sites": [["Na", "4a", 0, 0.0737, 0], ["Na", "4a", 0.2184, 0.3011, 0.6739], ["In", "4a", 0.0394, 0.4138, 0.3143], ["In", "4a", 0.3539, 0.0583, 0.0105], ["Si", "4a", 0.2936, 0.2221, 0.2559], ["S", "4a", 0.02, 0.2768, 0.4872], ["S", "4a", 0.2182, 0.0042, 0.3108], ["S", "4a", 0.2195, 0.2485, 0.074], ["S", "4a", 0.2531, 0.4466, 0.3385], ["S", "4a", 0.4163, 0.2036, 0.6283], ["S", "4a", 0.48, 0.2247, 0.3035]], "relaxed_in": "r²SCAN+rVV10", "starting_structure": "a measured one from the Crystallography Open Database", "before_relaxation": {"space_group": "Cc", "cell": {"a": 11.983, "b": 7.786, "c": 12.126, "beta": 108.15}, "sites": [["Na", "4a", 0, 0.0696, 0], ["Na", "4a", 0.2175, 0.3169, 0.661], ["In", "4a", 0.0348, 0.4168, 0.3085], ["In", "4a", 0.3516, 0.0585, 0.0054], ["Si", "4a", 0.2909, 0.22, 0.2539], ["S", "4a", 0.0159, 0.2791, 0.4813], ["S", "4a", 0.216, 0.0031, 0.3085], ["S", "4a", 0.2194, 0.2454, 0.0715], ["S", "4a", 0.2478, 0.4441, 0.3333], ["S", "4a", 0.4147, 0.1982, 0.623], ["S", "4a", 0.4765, 0.2237, 0.3024]]}}, "values": {"volume_Å3_per_atom": 24.53, "density_g_per_cm3": 3.05, "formation_energy_eV_per_atom": -1.02, "cohesive_energy_eV_per_atom": 3.82, "band_gap_eV": 2.79, "least_direct_gap_eV": 2.79, "magnetic_order": "none"}, "measured": ["Measured at an unlisted temperature: a = 11.983 Å, b = 7.786 Å, c = 12.126 Å and β = 108.15° (Yohannan and Vidyasagar, Journal of Solid State Chemistry, 2016; COD 1561502). The relaxed volume is 0.4% larger. In the measured cell, the relaxed fractional coordinates put every atom within 0.17 Å of its measured place."], "notes_on_the_results": {"notes": ["Relaxed Na₂In₂SiS₆: space group Cc, 22 atoms in the primitive cell, 24.53 Å³ per atom, 3.05 g/cm³", "Neighbours: Na1 has 5 S at 2.73 to 3.00 Å [distorted NaS₅ trigonal bipyramid]. Na2 has 4 S at 2.72 to 2.90 Å [NaS₄, with angles of 93 to 123°]. In1 and In2 have 4 S at 2.44 to 2.51 Å [InS₄ tetrahedron, angles 98 to 116°]. Si has 4 S (1 at 2.12, 2 at 2.13 and 1 at 2.15 Å) [SiS₄ tetrahedron, angles 104 to 116°]. S1 and S5 have 2 In at 2.44 to 2.46 Å (100 to 102° apart) and 2 Na at 2.72 to 2.74 Å. S2, S3 and S6 have 1 Si at 2.12 to 2.13 Å, 1 In at 2.49 to 2.51 Å (Si–S–In 100 to 105°) and 1 Na at 2.81 to 2.90 Å. S4 has 1 Si at 2.15 Å, 1 In at 2.50 Å and 2 Na at 2.74 and 3.00 Å. The shortest In–Si distance is 3.54 Å, Na–Si 3.58 Å, In–In 3.77 Å and Na–In 3.85 Å.", "DFT ends in this structure both from the starting structure and from a learned potential's guess.", "Formation energy: −1.020 eV per atom, from bcc Na (space group Im-3m), fcc In (space group Fm-3m), Si (space group Fd-3m) and orthorhombic S₈ (space group Fddd).", "Magnetism: no moments survive from a start with parallel spins.", "Band gap (r²SCAN+rVV10): 2.79 eV, direct, at Γ."]}, "run_times": {"this_calculation": ["The learned potential PET-MAD, first guess at the structure, which DFT may not use (22 atoms): 13 s on 4 vCPUs (AMD EPYC).", "r²SCAN+rVV10 single point, 3 runs (22 atoms): from 16 s to 18 s (both of those: 24 k-points, spin-polarised) on 16 vCPUs, summing to 50 s.", "r²SCAN+rVV10 relaxation, 2 runs (22 atoms): 8 s (15 k-points, 6 steps) and 19 s (24 k-points, 7 steps) on 16 vCPUs.", "r²SCAN+rVV10 single point with band energies, 2 runs (22 atoms, 24 k-points): 5 s (bands at 5 k-points) and 25 s (bands at 54 k-points) on 16 vCPUs.", "Together these used 29 vCPU-minutes."]}}